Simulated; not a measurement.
{"formula": "ZnFe2(SeO3)4", "space_group": "Pc", "property": "surface energy and band edges", "of": {"face": "(1 0 -1)", "terminations": ["O, with O (out of ZnO3) at 1.02 Å, O at 1.14 Å, SeO2 (out of Se2O2) at 1.46 Å and Fe2SeO at 2.39 Å beneath it as cut", "O, with Se (out of Se2O2) at 0.82 Å, ZnO2 (out of ZnO3) at 1.30 Å, O at 1.62 Å and 2 O at 2.33 Å beneath it as cut"]}, "method": {"name": "r²SCAN+U (U = 2.5 eV on Fe) on a slab", "program": "dft"}, "notes": ["The cut isn't flat, but goes round some atoms.", "The cut breaks 6.6 Fe–O (1.98 to 2.08 Å) and 1.1 Zn–O (2.01 Å) bonds per nm², for the two new faces together.", "The slab's two sides differ, so its energy and stress are their means, and any pair of numbers is in the order of the terminations.", "With a U, the d or f electrons at a face may have several states, and no other was sought.", "The slab is bare and stoichiometric. A learned potential (PET-OMat) chose its cut.", "The remaining notes are on the crystal's structure and ground state.", "In our tests on oxides, the gap in r²SCAN with a U missed measured ones by 0.5 eV on average, and was about as often too wide as too narrow.", "r²SCAN+U can choose the wrong magnetic order, or give one to a crystal that really has none."], "caution": "Some of these results are doubtful; see the notes after them.", "values": {"mean_surface_energy_J_per_m2": null, "ionisation_energy_eV": null, "electron_affinity_eV": null}, "structure": {"cell": {"a": 8.223, "b": 8.033, "c": 8.091, "beta": 92.26}, "sites": [["Zn", "2a", 0.0002, 0.0997, -0.0005], ["Fe", "2a", 0.1629, 0.2621, 0.4055], ["Fe", "2a", 0.6539, 0.2367, 0.8989], ["Se", "2a", 0.3408, 0.0685, 0.1081], ["Se", "2a", 0.4835, 0.4419, 0.5748], ["Se", "2a", 0.7485, 0.1798, 0.3203], ["Se", "2a", 0.9722, 0.4026, 0.7066], ["O", "2a", 0.046, 0.4688, 0.3573], ["O", "2a", 0.1431, 0.305, 0.6476], ["O", "2a", 0.175, 0.19, 0.165], ["O", "2a", 0.2235, 0.0169, 0.449], ["O", "2a", 0.3886, 0.3361, 0.4132], ["O", "2a", 0.4436, 0.215, 0.0086], ["O", "2a", 0.5855, 0.2795, 0.667], ["O", "2a", 0.6393, 0.008, 0.3497], ["O", "2a", 0.6405, 0.4711, 0.9713], ["O", "2a", 0.7981, 0.164, 0.1148], ["O", "2a", 0.8945, 0.2477, 0.8301], ["O", "2a", 0.9347, 0.1291, 0.4134]], "relaxed_in": "r²SCAN+U (U = 2.5 eV on Fe)", "starting_structure": "a calculated one from the Materials Project", "slab": {"atoms": 114, "thickness_A": 17.6, "surface_cell": {"a": 8.03, "b": 11.31, "gamma": 90.0}}}, "ground_state": {"method": "r²SCAN+U", "program": "dft", "energy_above_hull_meV_per_atom": 1, "magnetic_order": "antiferromagnetic"}, "notes_on_the_results": {"notes": ["As cut, the slab has an electric field inside, from a polar cut or from charge that passes between its sides, and it wasn't relaxed. Another termination of this face needn't have one. Such a field tilts a slab's levels, and makes its energy depend on its thickness. So its figures are unreliable, and none is given as a value."], "on_the_method": {"known_error": "None applies, since it gives no value."}}, "run_times": {"this_property": ["The learned potential PET-OMat, first guess at the structure, which DFT may not use (38 atoms): 19 s on 4 vCPUs (Intel Xeon).", "The learned potential PET-OMat, screening and relaxations of candidate slabs, 6 runs: from 96 s (at most 96 atoms, 1 face) to 7.8 min (at most 200 atoms, 6 faces) on 16 vCPUs (AMD EPYC), summing to 26 min.", "r²SCAN+U relaxation in a fixed cell, 4 runs (spin-polarised, cell with vacuum): from 95 s (76 atoms, 4 k-points, 7 steps) to 20 min (114 atoms, 6 k-points, 13 steps) on 16 vCPUs (AMD EPYC), summing to 32 min.", "r²SCAN+U single point, 23 runs (spin-polarised): from 36 s (38 atoms, 3×3×3 k-mesh) to 40 min (114 atoms, 49 k-points, cell with vacuum) on 16 vCPUs (AMD EPYC), summing to 3.3 h.", "r²SCAN+U single point, 2 runs (114 atoms, 35 k-points, spin-polarised, cell with vacuum): 15 to 22 min each on 32 vCPUs (AMD EPYC).", "r²SCAN+U single point with band energies, 3 runs (spin-polarised): from 37 s (38 atoms, 3×3×3 k-mesh, bands at 1 k-point) to 9.7 min (114 atoms, 12 k-points, bands at 17 k-points, cell with vacuum) on 16 vCPUs (AMD EPYC), summing to 17 min.", "HSE06 single point with band energies (38 atoms, 3×3×3 k-mesh, bands at 4 k-points, spin-polarised): 2.2 min on 32 vCPUs (AMD EPYC).", "HSE06 single point (76 atoms, 4 k-points, spin-polarised, cell with vacuum): 4.2 min on 16 vCPUs (AMD EPYC).", "Together these used 94 vCPU-hours.", "These runs were for 6 cuts of its faces together."]}}